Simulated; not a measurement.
{"material": "amorphous As₃₉Se₆₁", "family": "selector and phase-change alloys", "design": {"base": "As", "second": "Se", "second_percent": 61, "third": null, "third_percent": 0, "fourth": null, "fourth_percent": 0}, "nominal_atomic_percent": {"As": 39.0, "Se": 61.0}, "method": "One cell of this glass, which learned potentials quenched from the melt and DFT then relaxed. One cell's values scatter about the glass's. The melts were cooled under a load, which was chosen to bring six trial glasses near their measured densities. So fast a quench leaves more disorder than a real glass has, and the composition may really crystallise or unmix. The cells were relaxed in r²SCAN+rVV10 at one k-point, without spin, first by VASP and then more tightly by our DFT code, which moved this cell's atoms by up to 0.42 Å. The density, the neighbours, the spectrum and HSE06's levels are our DFT code's, of the cells as it left them. The moduli, the formation energy and any dielectric constant are VASP's, of the cells as VASP had left them. A cell counts as relaxed if no force is over 0.15 eV/Å. A learned potential proposes how the ions follow a strain or a field, and directions in which it slides are pinned. That can leave one cell's modulus a fifth too high. The moduli are Voigt's averages, an upper bound. Neighbours are counted within 0.4 Å of the sum of their covalent radii but not across four-membered rings, and their means are over the atoms. The mean bond length averages each kind of bond's median. The formation energy is from the elements' crystals and molecules, whose runs had their own cutoff and k-meshes, with no correction. The electrons' responses are plain r²SCAN's. The spectrum is our DFT code's, of independent electrons on a 2×2×2 mesh, with the empty bands raised by HSE06's shift. Tauc's line is fitted where α is 100,000 to 400,000 per cm. The index is at 1550 nm, from that spectrum alone. The index leaves out the defects' absorption, below the Tauc gap or under 0.25 eV in r²SCAN. From that cut up to the foot of the range of Tauc's fit, or to 0.2 eV above the cut if that is higher, ε₂ is capped by a curve of Tauc's form, (1 − cut/E)², which is scaled to meet the spectrum there, so that ε₂ falls to zero with no step. That shape is a choice. The cut, and the share of ε₂ that the cap keeps, are the whole glass's. A nearly gapless cell's index can be a fifth from the others'. In plain r²SCAN this cell's gap is 0.29 eV at Γ, but 0.12 eV on the spectrum's mesh, so a gap at Γ overstates its band gap.", "check_against_measurements": {"summary": "Against measurements on chalcogenide films and glasses, this method's mean error, and its root-mean-square error in a change, were: density 3% low and 4% (32 cases, and 1 with no value); Young's modulus 14% low and 20% (32 cases); index 7% high and 11% (18 cases); dielectric constant κ 4% high and 24% (8 cases, and 2 with no value); Tauc gap 22% low and 29% (27 cases). Over amorphous materials of all sorts, they were 1% high and 2% for 50 bond lengths, and 1% high and 13% for 53 coordination numbers. Between like materials the Tauc gap did no better than predicting no change. There were too few cases to judge dielectric constant κ. No formation energy or thermal conductivity was compared. The check didn't have the cap on the spectrum, or our DFT code's relaxation, spectra and levels, so the errors with those are untested.", "properties": {"density": {"bar": "met", "least_change_taken_as_resolved": "10%"}, "Young's modulus": {"bar": "missed, with an error in a change of 20%, against a bar of 13% and 44% for predicting no change", "least_change_taken_as_resolved": "22%"}, "refractive index": {"bar": "missed, with an error in a change of 11%, against a bar of 3.5% and 22% for predicting no change", "least_change_taken_as_resolved": "13%"}, "mean bond length": {"bar": "missed, with an error in a change of 2.7% among films, against a bar of 2% and 22% for predicting no change", "least_change_taken_as_resolved": "4%"}, "mean coordination number": {"bar": "missed, with an error in a change of 13% (15% among films), against a bar of 10% and 69% for predicting no change", "least_change_taken_as_resolved": "17%"}}, "failed": {"Tauc gap, between like materials": "an error in a change of 29%, against a bar of 9% and 24% for predicting no change"}}, "atoms_in_the_cell": {"As": 38, "Se": 60}, "density_g_per_cm3": 4.551, "youngs_modulus_gpa": null, "mean_coordination": 2.408, "mean_bond_length_angstrom": 2.425, "formation_energy_ev_per_atom": -0.015, "refractive_index": 2.964, "tauc_gap_ev": 1.422, "bulk_modulus_gpa": null, "shear_modulus_gpa": null, "hse06_gap_between_levels_at_gamma_ev": 0.486, "failures": ["It gave no response to a field. As VASP had left it, its gap in r²SCAN is under 0.25 eV, which is too narrow for a finite field."], "structure_from_the_learned_potential": {"cubic_cell_side_angstrom": 14.092, "positions_angstrom": {"As": [[4.87, 2.802, 4.0], [4.267, 5.465, 12.53], [2.33, 5.324, 9.233], [7.235, 2.833, 1.091], [11.631, 5.846, 6.158], [6.909, 12.253, 8.912], [12.396, 9.489, 5.41], [12.037, 1.505, 2.082], [2.579, 13.548, 13.642], [2.979, 10.59, 5.362], [1.586, 7.138, 12.028], [1.848, 1.634, 12.686], [6.232, 9.757, 4.047], [3.764, 7.576, 7.039], [11.58, 9.654, 13.529], [13.131, 0.128, 7.512], [8.342, 2.159, 9.061], [8.295, 2.28, 3.252], [3.011, 1.652, 7.331], [5.471, 12.222, 1.208], [10.201, 6.429, 9.282], [11.813, 2.43, 9.569], [9.825, 12.746, 0.128], [6.686, 0.556, 6.228], [6.889, 8.858, 6.305], [0.166, 0.465, 2.544], [1.263, 7.873, 3.806], [3.956, 13.359, 7.618], [12.505, 1.134, 11.609], [4.208, 9.864, 13.214], [11.756, 6.95, 2.795], [11.572, 11.074, 9.373], [9.342, 10.207, 8.711], [8.659, 9.634, 1.443], [1.333, 3.388, 4.272], [7.429, 5.421, 10.867], [13.409, 6.48, 11.147], [9.132, 6.368, 0.175]], "Se": [[1.001, 8.521, 13.86], [12.73, 11.077, 7.222], [11.554, 6.294, 0.495], [3.695, 2.205, 11.229], [8.537, 7.34, 2.316], [10.533, 13.736, 2.267], [0.137, 6.422, 8.904], [0.026, 6.233, 2.591], [2.071, 1.203, 5.169], [11.097, 0.192, 8.795], [10.966, 10.121, 1.811], [12.08, 9.121, 10.527], [10.89, 4.995, 4.002], [9.384, 0.571, 12.852], [8.325, 10.782, 3.728], [13.51, 2.504, 7.856], [1.067, 11.496, 4.1], [9.35, 3.864, 0.717], [7.253, 0.814, 13.791], [3.886, 7.173, 9.402], [0.334, 13.37, 0.48], [3.395, 4.659, 3.826], [8.234, 11.202, 10.621], [5.0, 3.207, 12.908], [5.417, 6.473, 0.304], [8.638, 1.804, 6.662], [12.207, 13.874, 5.293], [6.955, 0.351, 3.867], [11.647, 12.046, 12.883], [0.864, 10.623, 12.702], [5.136, 2.585, 6.502], [13.758, 4.102, 11.037], [11.973, 2.014, 4.448], [6.182, 8.375, 13.267], [12.818, 3.097, 12.966], [9.769, 4.889, 11.159], [5.772, 6.721, 6.074], [5.154, 9.763, 7.641], [1.227, 2.576, 1.999], [0.208, 8.1, 5.948], [2.706, 5.072, 6.912], [6.857, 4.136, 4.034], [4.914, 11.774, 4.517], [6.699, 3.945, 9.079], [2.059, 5.292, 13.476], [0.41, 9.791, 2.622], [2.015, 12.199, 6.879], [4.042, 0.131, 1.312], [5.608, 11.803, 12.899], [8.625, 12.032, 7.242], [10.61, 8.059, 6.2], [9.405, 8.976, 12.929], [3.84, 10.46, 1.419], [3.327, 10.638, 10.0], [8.0, 7.377, 9.562], [0.656, 0.416, 10.977], [3.623, 12.969, 10.013], [0.989, 10.157, 10.434], [9.741, 4.953, 7.369], [6.65, 0.538, 9.628]]}}, "structure_relaxed_by_dft": {"cubic_cell_side_angstrom": 14.04, "positions_angstrom": {"As": [[4.945, 2.823, 4.007], [4.097, 5.642, 12.666], [2.179, 5.252, 9.23], [7.163, 2.815, 1.11], [11.65, 5.682, 6.168], [6.755, 12.188, 8.976], [12.372, 9.198, 5.159], [12.063, 1.465, 2.109], [2.667, 13.451, 13.646], [3.089, 10.491, 5.37], [1.377, 7.369, 11.86], [1.839, 1.581, 12.711], [6.307, 9.655, 4.061], [3.795, 7.485, 7.104], [11.484, 9.721, 13.476], [13.121, 13.935, 7.412], [8.277, 2.078, 9.185], [8.365, 2.236, 3.182], [3.033, 1.69, 7.317], [5.534, 12.26, 1.329], [10.11, 6.284, 9.306], [11.677, 2.175, 9.495], [9.722, 12.804, 0.106], [6.743, 0.582, 6.275], [6.94, 8.639, 6.28], [0.231, 0.404, 2.587], [1.35, 7.784, 3.581], [3.97, 13.347, 7.587], [12.449, 1.141, 11.679], [4.355, 9.915, 13.218], [11.762, 6.888, 2.745], [11.56, 10.955, 8.943], [9.21, 10.161, 8.589], [8.697, 9.65, 1.581], [1.379, 3.357, 4.252], [7.369, 5.367, 11.008], [13.139, 6.741, 10.933], [9.058, 6.39, 0.198]], "Se": [[0.832, 8.924, 13.566], [12.784, 10.934, 6.897], [11.494, 6.265, 0.446], [3.646, 2.323, 11.278], [8.622, 7.335, 2.395], [10.433, 13.722, 2.253], [0.073, 6.504, 8.768], [0.072, 6.226, 2.308], [2.104, 1.165, 5.173], [11.192, 13.808, 8.935], [11.041, 10.084, 1.808], [12.16, 9.257, 10.417], [10.964, 4.899, 3.962], [9.32, 0.655, 12.738], [8.454, 10.654, 3.867], [13.386, 2.285, 7.813], [1.156, 11.391, 4.167], [9.251, 3.876, 0.681], [7.142, 0.935, 13.556], [3.914, 6.974, 9.448], [0.403, 13.261, 0.504], [3.431, 4.656, 3.803], [8.352, 11.269, 10.542], [4.727, 3.359, 13.089], [5.046, 6.615, 0.608], [8.7, 1.795, 6.783], [12.088, 13.718, 5.247], [7.028, 0.323, 3.935], [11.563, 12.105, 12.809], [0.647, 10.902, 12.216], [5.176, 2.651, 6.501], [13.218, 4.291, 10.824], [11.971, 1.965, 4.482], [6.191, 8.289, 13.47], [12.657, 3.215, 12.867], [9.694, 4.757, 11.176], [5.739, 6.534, 6.091], [5.282, 9.568, 7.694], [1.224, 2.528, 1.989], [0.187, 7.77, 5.701], [2.59, 5.015, 6.924], [6.986, 4.091, 4.04], [5.032, 11.694, 4.582], [6.636, 3.862, 9.24], [1.762, 5.502, 13.277], [0.504, 9.78, 2.553], [2.068, 12.075, 6.908], [4.08, 0.201, 1.359], [5.796, 11.835, 12.972], [8.276, 11.846, 7.113], [10.65, 7.889, 6.196], [9.37, 8.964, 12.856], [3.843, 10.537, 1.444], [3.502, 10.757, 10.038], [7.918, 7.263, 9.592], [0.64, 0.434, 10.976], [3.572, 13.084, 10.0], [1.171, 10.262, 10.05], [9.673, 4.881, 7.361], [6.462, 0.55, 9.552]]}}, "structure_as_vasp_had_left_it": {"cubic_cell_side_angstrom": 14.063, "positions_angstrom": {"As": [[4.929, 2.856, 4.054], [4.134, 5.531, 12.552], [2.21, 5.413, 9.298], [7.15, 2.811, 1.118], [11.635, 5.722, 6.155], [6.712, 12.211, 8.772], [12.395, 9.299, 5.26], [12.066, 1.477, 2.155], [2.641, 13.449, 13.685], [2.967, 10.564, 5.371], [1.469, 7.291, 11.927], [1.839, 1.556, 12.712], [6.215, 9.712, 4.098], [3.874, 7.435, 7.015], [11.581, 9.748, 13.522], [13.139, 13.962, 7.474], [8.352, 2.041, 9.152], [8.335, 2.235, 3.205], [2.99, 1.737, 7.352], [5.608, 12.319, 1.296], [10.245, 6.221, 9.353], [11.754, 2.257, 9.511], [9.759, 12.805, 0.135], [6.725, 0.587, 6.28], [6.981, 8.775, 6.397], [0.239, 0.46, 2.616], [1.289, 7.897, 3.572], [3.907, 13.406, 7.597], [12.454, 1.152, 11.674], [4.376, 9.982, 13.174], [11.726, 6.913, 2.751], [11.418, 10.94, 9.091], [9.129, 10.094, 8.452], [8.601, 9.549, 1.248], [1.376, 3.416, 4.277], [7.515, 5.277, 11.068], [13.215, 6.684, 11.085], [9.054, 6.265, 0.152]], "Se": [[1.07, 8.824, 13.703], [12.725, 10.947, 7.062], [11.487, 6.251, 0.459], [3.639, 2.247, 11.244], [8.471, 7.312, 2.262], [10.493, 13.706, 2.294], [0.022, 6.512, 8.855], [0.02, 6.272, 2.368], [2.1, 1.216, 5.188], [11.219, 13.919, 9.007], [10.885, 10.074, 1.786], [12.061, 9.235, 10.512], [10.913, 4.928, 3.969], [9.351, 0.649, 12.807], [8.196, 10.769, 3.574], [13.481, 2.286, 7.828], [1.041, 11.476, 4.193], [9.268, 3.837, 0.693], [7.167, 0.903, 13.624], [3.826, 7.245, 9.398], [0.369, 13.337, 0.533], [3.445, 4.718, 3.864], [8.072, 11.033, 10.404], [4.807, 3.268, 13.011], [5.287, 6.591, 0.326], [8.707, 1.786, 6.734], [12.102, 13.752, 5.301], [6.961, 0.343, 3.925], [11.579, 12.115, 12.841], [0.711, 10.832, 12.404], [5.173, 2.659, 6.551], [13.418, 4.255, 10.937], [11.966, 1.967, 4.53], [6.2, 8.303, 13.076], [12.749, 3.165, 12.947], [9.843, 4.65, 11.198], [6.009, 6.563, 6.316], [5.242, 9.686, 7.673], [1.224, 2.596, 2.012], [0.221, 7.887, 5.747], [2.67, 5.084, 6.993], [6.981, 4.11, 4.062], [4.921, 11.749, 4.563], [6.761, 3.881, 9.228], [1.882, 5.465, 13.409], [0.422, 9.893, 2.531], [1.987, 12.142, 6.955], [4.043, 0.156, 1.393], [5.812, 11.919, 12.959], [8.402, 11.948, 7.054], [10.655, 7.946, 6.225], [9.433, 9.004, 12.862], [4.132, 10.398, 1.483], [3.467, 10.744, 10.021], [8.101, 7.252, 9.771], [0.628, 0.381, 11.007], [3.628, 13.072, 10.029], [1.128, 10.278, 10.207], [9.686, 4.902, 7.365], [6.53, 0.536, 9.544]]}}, "notes_on_the_results": {"why_null": "Values of youngs_modulus_gpa, bulk_modulus_gpa and shear_modulus_gpa that aren't known to be sound are left out."}, "run_times": ["melt and quench on a learned NEP in LAMMPS, and an anneal on PET-MAD-S 1.6, 6 runs (98 to 102 atoms): 662 to 705 s each on 4 vCPUs (Intel Xeon).", "r²SCAN+rVV10 relaxation in our DFT code, 6 runs (98 to 102 atoms): 206 to 463 s each on 8 vCPUs (Intel Xeon).", "r²SCAN optical spectrum and HSE06 levels in our DFT code, 6 runs (98 to 102 atoms): 139 to 333 s each on 16 vCPUs (AMD EPYC, Intel Xeon)."]}